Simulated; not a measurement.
{"formula": "Li8NbO6", "space_group": "P-1", "property": "band gap and magnetic moments under pressure", "method": {"name": "r²SCAN, from cells of slightly less and more volume with the shape and atoms relaxed, at 0 K", "program": "dft", "known_error": "In our tests of r²SCAN on nine mostly stiff crystals without moments, the gap's dE/d ln V was on average 1.0 eV from the measured one and its dE/dP 7 meV per GPa, though a soft crystal's error per GPa can be many times that, and those tests say nothing of a magnet's slopes."}, "notes": ["The remaining notes are on the crystal's structure and ground state.", "r²SCAN can choose the wrong magnetic order, or give one to a crystal that really has none."], "caution": "The crystal's structure or ground state is in some doubt; see the notes after the results.", "structure": {"cell": {"a": 5.331, "b": 5.453, "c": 5.923, "alpha": 91.2, "beta": 115.75, "gamma": 119.01}, "sites": [["Li", "2i", 0.1286, 0.2356, 0.6372], ["Li", "2i", 0.2632, 0.4962, 0.3672], ["Li", "2i", 0.2994, 0.6317, 0.9748], ["Li", "2i", 0.4115, 0.8973, 0.646], ["Nb", "1a", 0, 0, 0], ["O", "2i", 0.1297, 0.9055, 0.7539], ["O", "2i", 0.1565, 0.7626, 0.2436], ["O", "2i", 0.4812, 0.391, 0.2404]], "relaxed_in": "r²SCAN", "starting_structure": "a calculated one from the Open Quantum Materials Database"}, "values": {"gap_slope_with_pressure_meV_per_GPa": -12.6, "gap_slope_with_log_volume_eV": 1.32, "least_direct_gap_slope_with_log_volume_eV": 1.0, "log_moment_slope_with_log_volume": 0.21, "hydrostatic_bulk_modulus_GPa": 105}, "ground_state": {"method": "r²SCAN", "program": "dft", "energy_above_hull_meV_per_atom": 57, "band_gap_eV": 0.69, "magnetic_order": "antiferromagnetic"}, "notes_on_the_results": {"notes": ["With 2% less and more volume (steps of 0.02 in ln V), and the shape and atoms relaxed, in the same magnetic order, the pressure changes by +2.18 and −2.00 GPa, which is a bulk modulus of 105 GPa. Each 1% of volume changes a by 0.31%, b by 0.34% and c by 0.29%, and the angles too.", "The r²SCAN gap changes by −26 meV when squeezed and by +27 meV when stretched, so dE/d ln V is 1.32 eV and dE/dP is −12.6 meV per GPa.", "The least direct gap changes by −19 meV when squeezed and by +21 meV when stretched, so its dE/d ln V is 1.00 eV and its dE/dP is −9.6 meV per GPa.", "The integral of the spin density's size, which is 0.07 μB per atom, changes by −0.41% when squeezed and by +0.42% when stretched, so d ln m/d ln V is 0.21.", "The remaining notes are on the crystal's structure and ground state.", "The crystal's relaxation began in space group R-3 with 15 atoms in the primitive cell, and didn't keep that symmetry.", "Without a U, the gap in r²SCAN of a compound with moments on an open d shell can be several times too narrow."]}, "run_times": {"this_property": ["r²SCAN relaxation in a fixed cell, 9 runs (30 atoms, 144 k-points, spin-polarised): from 24 s (2 steps) to 75 s (6 steps) on 16 vCPUs (AMD EPYC), summing to 8.1 min.", "r²SCAN single point with band energies, 3 runs (30 atoms, 144 k-points, bands at 83 k-points, spin-polarised): 28 to 46 s each on 16 vCPUs (AMD EPYC), summing to 1.8 min.", "Together these used 2.7 vCPU-hours."]}}